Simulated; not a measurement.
{"formula": "NaH3Se2O6", "space_group": "P2_1/c", "property": "electronic permittivity and Born charges", "method": {"name": "HSE06 perturbation theory, with the ions held, on the structure from r²SCAN", "program": "dft", "known_error": "In our tests of HSE06 on 19 crystals without moments, the electronic permittivity was typically 2% from the measured one, and at worst 35% too low, but no tested crystal was molecular or hydrogen-bonded."}, "notes": ["The indices and the reflectance, at normal incidence, hold well below the gap and above the vibrations, and the polarisability is by Clausius and Mossotti's relation. A single permittivity is a mean over directions, and the single index and the reflectance follow from the mean electronic permittivity. The principal indices are listed lowest first, and the birefringence is their spread.", "Tensors have x along a and y in the plane of a and b, and a Born tensor is that of the atom at its site's listed position, with a row for each direction of the field. An element's sites are numbered in the structure's order.", "The remaining notes are on the crystal's structure and ground state.", "The gap in r²SCAN is typically 20 to 30% too narrow, by our tests."], "caution": "Some of these results are doubtful; see the notes after them.", "structure": {"cell": {"a": 5.804, "b": 4.853, "c": 11.564, "beta": 118.19}, "sites": [["Na", "2a", 0, 0, 0], ["H", "2b", 0.5, 0, 0], ["H", "4e", 0.2774, 0.0424, 0.6653], ["Se", "4e", 0.3274, 0.6195, 0.832], ["O", "4e", 0.1463, 0.7089, 0.1936], ["O", "4e", 0.332, 0.6741, 0.4531], ["O", "4e", 0.3519, 0.2099, 0.6415]], "relaxed_in": "r²SCAN", "starting_structure": "a calculated one from the Materials Cloud three-dimensional crystals database, as copied in the data set Massive Atomic Diversity"}, "values": {"electronic_permittivity": 2.69, "refractive_index": 1.64, "principal_refractive_indices": [1.609, 1.633, 1.677], "birefringence": 0.068, "reflectance_below_the_gap": 0.059, "electronic_polarisability_Å3_per_formula_unit": 12.3, "electronic_permittivity_tensor": [[2.68, 0, -0.04], [0, 2.59, 0], [-0.04, 0, 2.8]], "born_charges_e": [{"site": "Na", "mean": 1.19, "tensor": [[1.27, 0.03, 0.17], [-0.03, 0.99, -0.09], [-0.08, -0.04, 1.3]]}, {"site": "H1", "mean": 1.04, "tensor": [[0.33, 0.23, 0.18], [1.06, 1.67, 0.79], [1.17, 1.36, 1.13]]}, {"site": "H2", "mean": 0.81, "tensor": [[0.86, 0.8, -0.26], [0.68, 1.17, -0.22], [-0.4, -0.46, 0.42]]}, {"site": "Se", "mean": 2.55, "tensor": [[2.55, -0.23, -0.02], [-0.32, 1.96, -0.11], [-0.19, 0.2, 3.13]]}, {"site": "O1", "mean": -1.49, "tensor": [[-1.19, 0, -0.18], [0.13, -1.51, -0.4], [0.01, -0.87, -1.78]]}, {"site": "O2", "mean": -1.58, "tensor": [[-0.89, -0.33, 0.27], [0.31, -1.77, 0.53], [-0.21, 1.39, -2.07]]}, {"site": "O3", "mean": -1.41, "tensor": [[-2.13, 0.03, 0.02], [-0.44, -1.18, -0.05], [0.24, 0.24, -0.91]]}]}, "ground_state": {"method": "r²SCAN", "program": "dft", "energy_above_hull_meV_per_atom": 0, "magnetic_order": "none"}, "notes_on_the_results": {"notes": ["The structure's stability wasn't tested in HSE06. In r²SCAN a vibration at Γ is imaginary, at 738i cm⁻¹."]}, "run_times": {"this_property": ["HSE06 single point (24 atoms, 8 k-points): 13 s on 16 vCPUs (AMD EPYC).", "HSE06 DFPT permittivity and Born charges with their ground state (24 atoms, 8 k-points, further k-points of its own for the field's response): 50 s on 16 vCPUs (AMD EPYC).", "Together these used 17 vCPU-minutes."]}}